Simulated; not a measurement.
{"stack": "Al₂O₃ on Si(001)", "model": "The clean cell has 255 atoms and is 10.9 × 10.9 Å in the plane. It repeats 17 Å of Si and 15 Å of amorphous Al₂O₃, with no vacuum. The cell is a periodic stack of 17 Å of Si(001), at its own r²SCAN lattice in the plane, and 15 Å of amorphous Al₂O₃, of about 3.2 g/cm³. The channel's two faces have 24 Si–O and 4 Si–H bonds, and 2 Si–Si between their own atoms. The film has just enough oxygen to close every shell. The learned potentials NEP89 and PET-MAD melted the film and cooled it over about 110 ps, with restraints that kept the faces' chosen bonds, the layers and a small dipole, and kept it from crystallising. It was chosen from several such quenches for a clean gap and a weak field in the channel, in r²SCAN. r²SCAN made and undid 12 defects in it, to let it settle, and relaxed its atoms and its period. A real interface has many local structures, and this is only one model. The disorder of so small a cell leaves a built-in field of about 0.7 V/nm in the film, in HSE06, which shifts its levels with depth.", "method": "Plane-wave PAW DFT, with waves that fade out about a cutoff of 510 eV and end at 561, the one k-point (¼, ¼, ¼) and 0.01 eV of Gaussian smearing. The meta-GGA r²SCAN and the screened hybrid HSE06 each relaxed all the atoms, at a fixed lattice. A layer's band edges are calculated apart, in the same functional on a k-mesh, and lined up by the potential at its inner atoms. They are the bulk material's, and lack a thin layer's confinement, though a monolayer's are those of the lone sheet. A crystal's have r²SCAN's shift from spin–orbit coupling, which nothing else has, and a glass's lie in the tails of its bands. The edges of Si are its own crystal's, unstrained, over the whole zone and with r²SCAN's shift from spin–orbit coupling. The edges of amorphous Al₂O₃ are the mean highest filled and lowest empty levels of 6 bulk cells of about 110 atoms. They lie in its bands' tails, lack spin–orbit coupling, and in HSE06 scatter by 0.16 and 0.10 eV. Learned potentials quenched those cells, which were picked from more for a low energy and a wide gap, and DFT relaxed them.", "known_errors": "Against 36 measured valence offsets at insulators, HSE06 was 0.73 eV off on average (36% of their size), mostly too low. That missed our marks, but beat predicting no change between like cases. Against 21 measured barriers for electrons, counted from either edge of the channel, HSE06 was 0.62 eV off on average (19% of their size). That missed our marks, but beat predicting no change between like cases. Laboratories differ by over 1 eV on several of these pairs, and many samples have an interlayer that these stacks lack. This stack's HSE06 barrier for holes from Si into amorphous Al₂O₃, as a mean over its interfaces, is 0.44 eV (14%) under the median of 4 laboratories' measurements, which span 0.8 eV. This stack's HSE06 barrier for electrons from the valence edge of Si into amorphous Al₂O₃, as a mean over its interfaces, is 0.74 eV (22%) under the median of 2 laboratories' measurements. So small an interface with a glass has a dipole of its own: over the unstrained models of SiO₂ on Si(001), HSE06's barrier for holes runs from 3.4 to 4.1 eV, a range of 18%. G₀W₀'s edges aren't shown to be better than the hybrids'. It has no vertex terms or vibrations, its gap of Si is 1.41 eV, or 26% over the 1.12 measured at room temperature, and a start from r²SCAN made seven crystals' gaps 6 to 15% narrower.", "band_offsets": [{"at": "interface 1, the upper (001) face of Si under Al₂O₃", "from": "Si", "into": "amorphous Al₂O₃", "barrier for holes, eV": {"HSE06": 2.18, "HISS": 2.62, "TASK": 1.85, "r²SCAN": 1.59}, "barrier for electrons, eV": {"HSE06": 2.13, "HISS": 2.48, "TASK": 3.27, "r²SCAN": 2.03}}, {"at": "interface 2, the lower (001) face of Si under Al₂O₃", "from": "Si", "into": "amorphous Al₂O₃", "barrier for holes, eV": {"HSE06": 3.43, "HISS": 3.88, "TASK": 3.11, "r²SCAN": 2.83}, "barrier for electrons, eV": {"HSE06": 0.88, "HISS": 1.22, "TASK": 2.0, "r²SCAN": 0.78}}], "layers": [{"material": "Si", "heights_angstrom": [0.1, 17.3], "bulk_gap_eV": {"HSE06": 1.13, "HISS": 1.41, "TASK": 1.0, "r²SCAN": 0.76}, "the edges' shifts by G₀W₀ from HSE06, in the bulk crystal, eV": {"valence": -0.55, "conduction": -0.27}, "HSE06's slope of an electron's energy along z, eV/nm, by a fit that is drawn towards zero where the sites scatter": -0.03}, {"material": "amorphous Al₂O₃", "heights_angstrom": [17.3, 32.0], "bulk_gap_eV": {"HSE06": 5.44, "HISS": 6.51, "TASK": 6.12, "r²SCAN": 4.37}, "HSE06's slope of an electron's energy along z, eV/nm, by a fit that is drawn towards zero where the sites scatter": -0.81}], "this_cell's_own_gap_at_its_k_point_eV": {"HSE06": 1.69, "HISS": 2.0, "TASK": 1.58, "r²SCAN": 1.28}, "structure_in_HSE06": {"lattice_angstrom": [[10.888, 0.0, 0.0], [0.0, 10.888, 0.0], [0.05, 0.312, 31.915]], "symbols": ["Si", "Si", "Si", "Si", "Si", "Si", "Si", "Si", "Si", "Si", "Si", "Si", "Si", "Si", "Si", "Si", "Si", "Si", "Si", "Si", "Si", "Si", "Si", "Si", "Si", "Si", "Si", "Si", "Si", "Si", "Si", "Si", "Si", "Si", "Si", "Si", "Si", "Si", "Si", "Si", "Si", "Si", "Si", "Si", "Si", "Si", "Si", "Si", "Si", "Si", "Si", "Si", "Si", "Si", "Si", "Si", "Si", "Si", "Si", "Si", "Si", "Si", "Si", "Si", "Si", "Si", "Si", "Si", "Si", "Si", "Si", "Si", "Si", "Si", "Si", "Si", "Si", "Si", "Si", "Si", "Si", "Si", "Si", "Si", "Si", "Si", "Si", "Si", "Si", "Si", "Si", "Si", "Si", "Si", "Si", "Si", "Si", "Si", "Si", "Si", "Si", "Si", "Si", "Si", "O", "O", "O", "H", "O", "O", "O", "O", "O", "H", "O", "O", "O", "O", "O", "H", "O", "O", "O", "O", "O", "H", "Al", "O", "O", "Al", "O", "Al", "Al", "O", "O", "Al", "Al", "O", "O", "Al", "O", "O", "Al", "O", "Al", "O", "O", "Al", "O", "Al", "Al", "O", "Al", "Al", "O", "O", "Al", "Al", "O", "Al", "Al", "Al", "Al", "O", "O", "O", "Al", "Al", "Al", "Al", "O", "Al", "O", "Al", "Al", "O", "O", "O", "O", "Al", "Al", "Al", "O", "O", "O", "O", "Al", "O", "O", "O", "Al", "Al", "O", "Al", "O", "O", "Al", "O", "Al", "O", "O", "Al", "O", "O", "O", "O", "O", "O", "O", "Al", "O", "Al", "O", "Al", "O", "O", "O", "Al", "Al", "Al", "O", "O", "O", "Al", "O", "Al", "O", "O", "Al", "O", "O", "O", "O", "O", "O", "O", "O", "O", "O", "O", "Al", "O", "O", "Al", "O", "O", "O", "O", "Al", "Al", "O", "Al", "Al", "Al", "Al"], "positions_angstrom": [[-0.2, 0.46, 0.69], [2.54, 3.18, 0.73], [0.22, 5.29, 0.55], [3.02, 8.25, 0.73], [6.0, -0.46, 0.51], [8.37, 2.58, 0.55], [5.09, 5.92, 0.54], [7.73, 8.77, 0.67], [1.41, 1.55, 1.99], [4.1, 4.34, 1.99], [1.37, 6.96, 1.83], [4.3, 9.68, 2.01], [6.86, 1.34, 1.85], [9.54, 4.17, 1.89], [6.79, 6.98, 1.86], [9.49, 9.71, 1.89], [-0.01, 2.86, 3.34], [2.83, 0.16, 3.25], [0.02, 8.32, 3.18], [2.7, 5.66, 3.32], [5.51, 2.84, 3.16], [8.2, 0.14, 3.36], [5.53, 8.27, 3.39], [8.19, 5.6, 3.18], [1.38, 4.25, 4.65], [4.15, 1.54, 4.61], [1.41, 9.68, 4.56], [4.1, 6.96, 4.68], [6.85, 4.22, 4.56], [9.55, 1.51, 4.7], [6.87, 9.65, 4.71], [9.55, 6.96, 4.57], [0.07, 0.13, 5.97], [2.77, 2.88, 5.97], [0.01, 5.62, 5.98], [2.74, 8.34, 5.99], [5.48, 0.16, 6.0], [8.18, 2.9, 5.99], [5.48, 5.56, 5.96], [8.24, 8.29, 6.02], [1.41, 1.5, 7.34], [4.13, 4.23, 7.33], [1.39, 6.97, 7.35], [4.11, 9.69, 7.35], [6.84, 1.52, 7.36], [9.56, 4.25, 7.35], [6.84, 6.93, 7.34], [9.6, 9.67, 7.35], [0.03, 2.87, 8.69], [2.75, 0.15, 8.71], [0.05, 8.33, 8.72], [2.78, 5.6, 8.68], [5.47, 2.89, 8.7], [8.23, 0.15, 8.69], [5.48, 8.31, 8.69], [8.21, 5.6, 8.72], [1.4, 4.23, 10.03], [4.12, 1.51, 10.04], [1.4, 9.68, 10.1], [4.14, 6.95, 10.07], [6.85, 4.23, 10.07], [9.57, 1.51, 10.09], [6.87, 9.67, 10.04], [9.57, 6.99, 10.05], [0.03, 0.14, 11.47], [2.74, 2.85, 11.39], [0.05, 5.62, 11.37], [2.76, 8.3, 11.42], [5.52, 0.18, 11.36], [8.18, 2.86, 11.44], [5.54, 5.62, 11.44], [8.21, 8.32, 11.44], [1.41, 1.52, 12.81], [4.16, 4.18, 12.69], [1.38, 6.94, 12.78], [4.19, 9.69, 12.67], [6.83, 1.49, 12.83], [9.54, 4.29, 12.7], [6.91, 6.97, 12.85], [9.52, 9.69, 12.85], [-0.05, 2.94, 14.05], [2.86, 0.11, 14.06], [-0.01, 8.28, 14.16], [2.82, 5.52, 14.01], [5.45, 2.87, 14.16], [8.15, 0.15, 14.27], [5.53, 8.42, 14.1], [8.28, 5.58, 14.22], [1.44, 4.19, 15.36], [4.1, 1.48, 15.55], [1.45, 9.67, 15.36], [4.16, 6.97, 15.26], [6.84, 4.2, 15.53], [9.5, 1.66, 15.51], [6.77, 9.69, 15.71], [9.6, 6.95, 15.68], [0.47, 0.61, 16.39], [2.16, 2.29, 16.56], [0.52, 5.81, 16.76], [2.68, 8.14, 16.61], [5.6, 0.44, 17.08], [7.96, 2.73, 17.04], [5.7, 5.91, 16.64], [7.98, 8.11, 17.02], [1.57, 7.02, 17.14], [6.86, 6.92, 17.27], [6.97, 1.38, 17.5], [0.16, 0.32, 17.82], [2.18, 2.36, 18.22], [0.44, 5.05, 18.2], [3.59, 8.71, 17.8], [5.2, 0.38, 18.72], [8.28, 3.35, 18.47], [4.92, 5.36, 17.77], [8.52, 8.76, 18.39], [1.47, 4.54, 32.0], [-1.1, 2.0, 31.89], [4.06, 7.4, 32.05], [0.41, 0.46, 31.04], [3.38, 2.85, 31.56], [-0.59, 6.01, 31.18], [2.6, 9.61, 31.53], [5.71, 0.01, 30.85], [7.54, 3.17, 31.16], [5.52, 5.57, 31.04], [8.2, 8.7, 31.2], [12.5, 0.85, 19.28], [3.45, 23.34, 25.68], [8.56, 9.04, 25.7], [7.23, 5.57, 23.1], [8.35, 10.21, 23.25], [0.44, 12.69, 23.5], [7.31, 14.53, 29.53], [15.4, 15.23, 26.48], [15.59, 9.42, 28.38], [18.52, 6.59, 28.16], [3.73, 8.26, 19.45], [3.2, 9.75, 24.72], [10.17, 9.62, 20.81], [5.2, 8.11, 27.42], [-5.39, 5.56, 23.99], [9.91, 14.4, 29.68], [4.66, 6.46, 22.76], [7.92, 16.5, 19.86], [13.61, 12.44, 28.95], [7.66, 7.14, 23.96], [12.55, 2.72, 29.86], [-0.24, 10.03, 22.52], [15.03, 3.03, 21.63], [10.65, 8.14, 28.47], [0.42, -0.03, 27.75], [13.66, 2.87, 27.71], [11.95, 3.63, 19.25], [18.29, 7.68, 25.64], [1.38, 9.2, 22.11], [8.08, 18.99, 21.08], [17.56, 0.04, 22.9], [9.12, 6.63, 20.7], [1.47, 7.83, 24.57], [16.36, -0.14, 29.13], [7.64, 3.77, 20.14], [2.34, 14.02, 25.85], [1.4, 9.96, 30.38], [10.62, 11.81, 22.04], [3.34, 5.27, 28.83], [16.12, 0.73, 21.91], [2.43, 8.76, 23.41], [10.44, 4.44, 22.14], [9.84, 1.6, 20.63], [6.26, 6.15, 20.05], [17.11, 20.02, 22.73], [-6.14, 13.75, 27.69], [7.37, 1.67, 22.9], [2.82, 12.79, 22.05], [6.03, 8.72, 20.96], [1.81, 0.06, 28.94], [9.09, 16.58, 22.23], [13.07, 11.77, 23.32], [5.62, 3.78, 28.96], [8.21, 19.33, 22.88], [22.06, 5.74, 26.92], [21.76, -8.8, 30.17], [6.58, 2.3, 20.31], [9.44, 6.89, 28.53], [-2.92, 2.64, 28.18], [-9.35, 3.11, 22.38], [15.87, 9.17, 24.27], [-2.34, 0.59, 26.19], [20.89, 8.3, 23.18], [1.45, 21.11, 26.44], [0.02, 6.98, 23.94], [15.65, 25.97, 24.71], [16.77, 23.78, 26.57], [-2.0, 15.95, 25.59], [16.56, -4.35, 28.26], [19.96, 14.02, 21.16], [1.16, 6.04, 19.75], [11.94, 12.94, 25.28], [15.34, 11.1, 20.4], [14.37, -3.46, 26.75], [10.75, 10.81, 24.24], [7.03, 11.78, 19.4], [0.56, -2.27, 29.87], [7.97, 4.35, 24.3], [11.24, 12.94, 19.68], [5.72, -2.6, 25.64], [-0.26, 1.52, 28.33], [20.77, 4.22, 26.81], [7.74, 6.1, 26.44], [18.25, 1.36, 27.19], [22.59, 18.41, 27.18], [2.18, 4.64, 22.98], [-0.2, 7.2, 20.1], [0.86, 8.78, 20.35], [-3.82, 10.88, 28.23], [12.38, 10.03, 19.29], [4.45, 12.24, 28.79], [19.12, 9.75, 27.35], [3.91, 4.42, 20.58], [-2.56, 24.89, 22.96], [10.27, 6.14, 25.36], [7.97, 16.11, 29.29], [9.95, 9.73, 27.94], [16.75, 13.38, 22.06], [5.43, 7.61, 19.62], [3.42, 16.59, 27.06], [1.86, 15.77, 26.61], [2.99, 4.14, 24.44], [5.02, 5.4, 29.42], [24.68, 11.95, 20.49], [14.88, 7.96, 23.26], [5.73, -0.07, 24.49], [5.41, 4.7, 19.83], [6.91, 10.17, 20.3], [4.29, 9.41, 20.68], [-0.81, 3.16, 23.43], [11.62, 5.6, 23.05], [2.5, 4.67, 19.61], [11.17, 15.56, 20.57], [14.3, 5.49, 22.02], [5.09, 12.31, 25.09], [-3.95, 4.05, 22.05], [5.3, 13.62, 23.97], [12.9, 8.44, 26.19], [19.67, 11.5, 19.6], [7.26, 8.28, 27.67], [0.51, 5.23, 28.68], [2.24, 18.36, 20.0], [8.65, 9.63, 19.93], [-8.74, 22.21, 25.08], [-4.77, 6.6, 21.8], [-1.21, 13.87, 28.0], [12.8, 4.2, 28.79], [9.14, -0.42, 24.83], [9.82, 16.3, 29.62]]}, "run_times": ["r²SCAN relaxation (255 atoms): 63 s on 16 vCPUs (AMD EPYC).", "r²SCAN single point with a search for lower states in the DFT code (255 atoms): 123 s on 16 vCPUs (AMD EPYC).", "HSE06 relaxation (255 atoms): 289 s on 16 vCPUs (AMD EPYC).", "HSE06 single point with a search for lower states in the DFT code (255 atoms): 433 s on 32 vCPUs (AMD EPYC).", "HISS single point with a search for lower states in the DFT code (255 atoms): 512 s on 32 vCPUs (AMD EPYC).", "TASK single point with a search for lower states in the DFT code (255 atoms): 87 s on 16 vCPUs (AMD EPYC)."]}